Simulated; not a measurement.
{"title": "Selective deposition: Mo(cht)(CO)₃ [tricarbonyl(cycloheptatriene)molybdenum] on a layer of the inhibitor hexyne [3-hexyne] on bare TiN(100)", "layer": {"each_molecule_binds_by": "hexyne → C₆H₉* + ½ H₂", "molecules_in_the_full_cell": 5, "molecules_per_nm2": 2.8, "note": "The layer is taken as given here, whether or not it would form and last at a process's temperature."}, "notation": "A star marks what is bound to the surface, and an inhibitor's group is written as its formula in square brackets.", "series": [{"series": "Selective deposition: Mo(cht)(CO)₃ [tricarbonyl(cycloheptatriene)molybdenum] on a layer of hexyne [3-hexyne] on each surface", "what_changes": "the surface"}, {"series": "Selective deposition: each precursor on a layer of hexyne [3-hexyne] on bare TiN(100)", "what_changes": "the precursor"}, {"series": "Selective deposition: Mo(cht)(CO)₃ [tricarbonyl(cycloheptatriene)molybdenum] on a layer of each inhibitor on bare TiN(100)", "what_changes": "the inhibitor"}], "method": {"slab": "The slab was cut from the bulk crystal, with 4 atomic layers. The lowest 2 are held at the bulk's places. Its pattern was then repeated in a wider cell. Learned potentials proposed the layer's packing. For this record DFT relaxed all but the 80 held atoms of the slab's 235 (Ti₈₀C₃₀H₄₅N₈₀), in a periodic cell of 13.36 by 13.36 Å at 90° (1.78 nm²) that is 30 Å high. Those atoms and that height are the full layer's.", "dft": "Plane-wave PAW DFT, with a cutoff of 540 eV (around which the plane waves fade out), a 2×2 mesh of k-points shifted from Γ by 0.5 and 0.5 of a step, Gaussian smearing of 0.2 eV and a dipole correction. Each gas is one molecule in a box, at the same cutoff. Structures were converged on r²SCAN+rVV10's own forces, to 0.05 eV/Å, or at worst 0.1, unless a doubt says otherwise, by our optimiser, in which a learned potential only chooses the next point. Each energy is then a single point with a search for lower electronic states, magnetic ones included. The values in optB88-vdW and rev-vdW-DF2 are such single points on r²SCAN+rVV10's structures, and not those methods' own minima or saddles.", "search": "The structures were proposed by the potential PET-MAD (PET-MAD-S 1.6, learned from r²SCAN without spin), with D3(BJ) added. For binding, the whole precursor was dropped on the layer from up to 40 starts, and the lowest were briefly annealed with the layer. A reaction's own start counts as bound too, unless the potential's way in to it has a hump that would hinder it. A lower start behind such a hump is noted, or listed as a reaction if it binds by over 1.8 eV. Each search's energies count from the lowest, in DFT, of a few forms of the layer alone, among them any lower one that it had itself made. These reactions were searched, unless a note says otherwise: the sort that is fastest on the clean face and up to two others, at the roomiest places that the layer leaves, and the likeliest of a few sorts of attack on the inhibitor. For each, the precursor was lowered into the layer from up to 40 starts, held with its bonds half made, and annealed. The lowest structures were climbed to saddles, or scanned along those bonds. Where the top was low, the precursor was also drawn back out by stages, to look for a higher point on its way in. DFT then converged the best path's top and its products, but didn't follow the path between them. A saddle has a negative curvature in DFT along the reacting bonds, and may have soft unstable motions besides. Where none was reached, the top is a structure that springs held, without the springs' energy, which can lie above or below the true saddle. Where the way in has a top too, the values are for the one whose free energy at 500 K is estimated to be higher, and each rate takes whichever is higher by its own method and temperature. On one way in or more, any CO or NO that lay side-on on its own metal, clear of the surface, was straightened and relaxed again. A second learned potential also annealed some of the best structures, and its structure is used where DFT found that clearly lower. A lower pose or path, or another reaction altogether, may exist.", "states": "All of these are r²SCAN+rVV10's, unless a key names another method. An atom's number is its place in the cell, and a bonded neighbour is any atom within about 1.3 times the sum of the covalent radii, which at a saddle can be a mere contact. Energies count from the surface before the step, with any arriving gas far away. Atoms' moments are Hirshfeld's. The dipole is the whole cell's, and is positive where its positive end is on top. The room above a site is the mean distance to the inhibitors' nearest heavy atom from points 1.5, 3 and 4.5 Å above it, each counted up to 6 Å. Positions are those of the precursor and the atoms that hold it, with the vacuum along +z.", "rates": "Rates are by transition-state theory, from each named method's energies on r²SCAN+rVV10's structures, with a value for each temperature. The spread is the range of the methods' logarithms. rev-vdW-DF2 and optB88-vdW are close kin, so their agreement shows little. Gases are ideal, with their translation, rigid rotation, symmetry number and spin. Estimated vibrations come from a rule of ours, which turns a gas's rigid motions into soft vibrations and is fitted to calculated ones, so their prefactors are only typical ones. On 919 calculated states, most of them outside that fit, it misses the free energy's thermal part by 12% on average (about 13-fold in a rate at 280 °C), and by far more with bulky ligands, so it's shifted to match a like calculated state where there is one. For a bulky precursor that is bonded or reacting on an insulator's layer, that shift instead comes from fits of ours to how tightly its structure is held, made on about 4,000 calculated states. With each face left out in turn, they miss those states' thermal part by 5% on average (about threefold in a rate at 250 °C). They're less sure in the most crowded states, and at a top that is no saddle. On a conductor's layer the same fits are used, and are less sure, since they were made on insulators. They're corrected there by half of their mean miss on the clean face, for that precursor or else for others. Every site is taken to cover 0.2 nm², to match the calculated one, to ignore its neighbours and to trap each molecule that strikes it while it's empty. Desorption follows from that by detailed balance. “At once” marks a constant over kT/h, about 10¹³ s⁻¹, where this theory fails and no spread is given. A reaction's rate is how fast an unreacted site is converted for good, if that were its only reaction. A product can fall back until its by-product leaves, or until a further step uses it up, which is assumed to take a second. Only the time that a site spends unreacted is counted, so a rate can exceed that step's. An H atom that splits off an arriving molecule on a metal is assumed not to return. The rate includes the wait for a molecule, so it can't exceed the collisions, and methods that all reach that limit may still differ on the barrier. Tunnelling, other conformers and a weakly bound molecule's free gliding are left out, so the spread isn't the whole error. These are single steps on an ideal face, and not rates of growth."}, "known_errors": ["This method's transition states missed our check against measurements: r²SCAN+rVV10 put 18 of 19, mostly of small molecules on silicon and metals, lower against the gas than experiments do, and was off by 0.38 eV on average (76% of their mean size, or 3.7 decades in a rate at 250 °C), and rev-vdW-DF2 by 0.30 eV (59%). A second check judged r²SCAN+rVV10's mean errors by pass marks that we fixed beforehand. Its measurements are mostly of small molecules, and its desorptions mostly of weakly bound ones, near 200 K. The 55 free-energy barriers to desorption from metals were 22% off, mostly too high, which passes, but is no better than guessing one value for all (rev-vdW-DF2 was 30% off, mostly too low, and misses). Without Au and Ag r²SCAN+rVV10's error is 32%, which would miss. The 31 on bare oxides and graphite were 18% off, which passes (rev-vdW-DF2 was 29% off, and misses). The 20 prefactors of desorption were 1.5 decades off, mostly too high, which only just passes, but is no better than guessing one value for all. The 16 free-energy barriers to a first reaction on metals were 26% off, mostly too low, which misses (rev-vdW-DF2 was 26% off, mostly too low, and misses). The 14 free-energy barriers to a layer's decomposition on metals were 51% off, mostly too high, which misses, and is no better than guessing one value for all (rev-vdW-DF2 was 50% off, and misses). The worst was four times too high, in a perfect layer that left its fragments no free site, and 3 more layers gave no value. The 10 chances that a precursor reacts at a collision were 4.2 decades off, too high in 8, which misses, and is no better than guessing one value for all (rev-vdW-DF2 was 4.0 decades off, too high in 8, and misses). About half of those references are our estimates from the dose that saturates a face, whereas the calculation is for its best site. The 12 chances that H₂ or CH₄ reacts at a collision with a metal were 1.6 decades off, too high in 12, which passes (rev-vdW-DF2 was 1.0 decades off, too high in 10, and passes). The 43 full layers' densities were 27% off, which misses. On metals the outcome was right for 42 of 43 molecules that react on heating, and 18 of 27 that leave whole, which misses. Another 5 of its slowest cases hadn't ended. No rate was checked for a precursor of Mo, Ru or Hf, on a native oxide, or for any precursor on a layer.", "The layer is one packing in a small periodic cell, on an ideal slab, and a missing molecule repeats in every cell. A real layer has a range of gaps, and boundaries and dirt, and can spread aside to make room. A co-reactant can also change it, as by hydrolysing a silane's remaining ligands. So these numbers don't say whether a real film grows. No barrier in a layer has been checked against a measurement.", "Forty cases on layers were searched again, from another seed and with twice the effort. In r²SCAN+rVV10, 76 bound states moved by 0.06 eV on average (5% of the binding), and three were lower by 0.2 to 0.9 eV. 126 reactions' tops moved by 0.15 eV (13% of their mean distance from the gas's level): 12 were lower by 0.2 to 1.3 eV, and 14 higher by 0.2 to 1.0. So the fastest rate at 250 °C moved over a hundredfold on 17 of 75 faces. Both searches share their potentials and their rules for sites, and can miss the same path.", "Outside the rates, energies are electronic ones, extrapolated to no smearing, with no zero-point, thermal or entropy terms and no spin–orbit coupling. They hold for this slab and coverage, and the slab's size wasn't varied for this case.", "These are calculated steps on ideal slabs, and no forecast of whether or where a film grows, even where the methods agree. A rule that we built on such steps called 22 of 50 published cases of selective deposition rightly (44%), where always saying “no selectivity” gets 25."], "on_the_full_layer": {"the_layer_alone": {"room_above_the_roomiest_site_Å": 3.0, "work_function_eV": 3.19, "dipole_e_Å": -0.67}, "binding": {"value": {"quantity": "adsorption energy of the whole precursor, which is negative where it binds", "eV": {"r²SCAN+rVV10": -0.68, "optB88-vdW": -0.79, "rev-vdW-DF2": -0.46}, "agreement": "The slab's 3 methods with dispersion agree on the sign, and span 0.33 eV, or 49% of r²SCAN+rVV10's value."}, "held_by": "no bond or hydrogen bond, going by distances", "shortest_distances_Å": {"its O to the face's Ti": 2.6}, "height_of_its_Mo_above_the_undisturbed_layer's_highest_heavy_atom_Å": 0.8, "bader_charge_of_the_bound_molecule_e": -0.18}, "reactions": [{"sort": "scission of its Mo–CO bond", "equation": "Mo(cht)(CO)₃ → Mo(cht)(CO)₂* + CO*"}, {"sort": "scission of one of its C–H bonds on the face's metal atoms", "equation": "Mo(cht)(CO)₃ → C₁₀H₇MoO₃* + H*, by C–H scission, on the face's metal atoms"}], "not_searched": ["No attack on the inhibitor was searched, since none of the usual sorts suits it and this precursor.", "The clean face's reaction Mo(cht)(CO)₃ → C₁₀H₇MoO₃* + H*, by C–H scission, with the H going to the face's N wasn't searched here.", "The clean face's reaction Mo(cht)(CO)₃ → MoC₁₀H₈O₃*, with new covalent bonds wasn't searched here."], "rates": {"celsius": [150, 250, 350], "gas_pressure_Pa": 10, "log10_collisions_with_a_site_per_second": [4.2, 4.1, 4.1], "the_whole_molecule": {"vibrations": "estimated", "entropy_of_adsorption_J_per_mol_K_at_250_C_and_1_bar": -192, "desorption": {"log10_prefactor_per_second_at_250_C": 17.9, "arrhenius_activation_energy_eV_at_250_C": {"r²SCAN+rVV10": 0.56, "optB88-vdW": 0.67}, "log10_rate_constant_per_second": {"r²SCAN+rVV10": [11.2, 12.5, "at once"], "rev-vdW-DF2": ["at once", "at once", "at once"], "optB88-vdW": [9.9, 11.4, 12.5]}}, "log10_share_of_sites_taken_if_it_did_not_react": {"r²SCAN+rVV10": [-7.0, -8.4, -9.3], "rev-vdW-DF2": [-9.6, -10.4, -11.0], "optB88-vdW": [-5.7, -7.3, -8.4], "spread": [3.9, 3.1, 2.6]}}, "reactions": [{"equation": "Mo(cht)(CO)₃ → Mo(cht)(CO)₂* + CO*"}, {"equation": "Mo(cht)(CO)₃ → C₁₀H₇MoO₃* + H*, by C–H scission, on the face's metal atoms"}]}}, "on_the_layer_with_one_molecule_missing": {"the_layer_alone": {"room_above_the_roomiest_site_Å": 3.6, "work_function_eV": 3.14, "dipole_e_Å": -0.61}, "binding": {"doubts": ["Some of these results are doubtful; see the notes after them."], "value": {"quantity": "adsorption energy of the whole precursor, which is negative where it binds", "eV": {"r²SCAN+rVV10": -1.32, "optB88-vdW": -1.29, "rev-vdW-DF2": -0.91}, "agreement": "The slab's 3 methods with dispersion agree on the sign, and span 0.41 eV, or 31% of r²SCAN+rVV10's value."}, "held_by": "bonding of its O to the face's Ti", "shortest_distances_Å": {"its O to the face's Ti": 2.18}, "height_of_its_Mo_above_the_undisturbed_layer's_highest_heavy_atom_Å": -0.2, "bader_charge_of_the_bound_molecule_e": -0.57, "notes": ["optB88-vdW's values are less sure, since the program warned of the bound precursor (density in vacuum).", "rev-vdW-DF2's values are less sure, since the program warned of the bound precursor (density in vacuum)."], "notes_on_the_results": {"doubts": ["The program warned of the electronic state or energy of the bound precursor (density in vacuum)."]}}, "reactions": [{"sort": "scission of its Mo–CO bond", "equation": "Mo(cht)(CO)₃ → Mo(cht)(CO)₂* + CO*", "outcome": "Its products didn't keep their bonds as DFT relaxed them."}, {"sort": "scission of one of its C–H bonds at the face's N", "equation": "Mo(cht)(CO)₃ → C₁₀H₇MoO₃* + H*, by C–H scission, with the H going to the face's N"}], "not_searched": ["No attack on the inhibitor was searched, since none of the usual sorts suits it and this precursor.", "The clean face's reaction Mo(cht)(CO)₃ → MoC₁₀H₈O₃*, with new covalent bonds wasn't searched here."], "rates": {"celsius": [150, 250, 350], "gas_pressure_Pa": 10, "log10_collisions_with_a_site_per_second": [4.2, 4.1, 4.1], "the_whole_molecule": {"vibrations": "estimated", "entropy_of_adsorption_J_per_mol_K_at_250_C_and_1_bar": -216, "desorption": {"log10_prefactor_per_second_at_250_C": 19.2, "arrhenius_activation_energy_eV_at_250_C": {"r²SCAN+rVV10": 1.24, "rev-vdW-DF2": 0.84, "optB88-vdW": 1.22}, "log10_rate_constant_per_second": {"r²SCAN+rVV10": [4.4, 7.3, 9.2], "rev-vdW-DF2": [9.2, 11.1, 12.4], "optB88-vdW": [4.7, 7.5, 9.4], "spread": [4.8, 3.8, 3.2]}}, "log10_share_of_sites_taken_if_it_did_not_react": {"r²SCAN+rVV10": [-0.4, -3.1, -5.1], "rev-vdW-DF2": [-5.0, -7.0, -8.3], "optB88-vdW": [-0.6, -3.4, -5.3], "spread": [4.6, 3.9, 3.2]}}, "reactions": [{"equation": "Mo(cht)(CO)₃ → C₁₀H₇MoO₃* + H*, by C–H scission, with the H going to the face's N"}]}}, "run_times": ["annealing of the layer with the learned potential PET-MAD and D3(BJ), 2 runs (220 to 235 atoms): 536 to 1,223 s each on 16 vCPUs (AMD EPYC, Intel Xeon).", "search for the precursor's poses on the layer with the learned potential PET-MAD and D3(BJ), 2 runs (242 to 257 atoms): 1,344 to 2,196 s each on 16 vCPUs (AMD EPYC).", "search for the precursor's reaction in the layer with the learned potential PET-MAD and D3(BJ), 5 runs (242 to 257 atoms): 6,478 to 9,779 s each on 16 vCPUs (AMD EPYC).", "r²SCAN+rVV10 relaxation of a molecule in the DFT code, with the learned potential PET-MAD choosing the steps (22 atoms): 38 s on 16 vCPUs (AMD EPYC).", "r²SCAN+rVV10 single point of a molecule in the DFT code, with a search for lower electronic states (22 atoms): 77 s on 16 vCPUs (AMD EPYC).", "r²SCAN+rVV10 relaxation, with the learned potential PET-MAD choosing the steps, 7 runs (257 atoms): 183 to 1,206 s each on 32 vCPUs (AMD EPYC, Intel Xeon).", "anneals by molecular dynamics, and relaxations with a learned potential, and not DFT, 8 runs (242 to 257 atoms): 142 to 216 s each on one shared H100.", "r²SCAN+rVV10 single point, with a search for lower electronic states, 6 runs (257 atoms): 854 to 1,923 s each on 32 vCPUs (AMD EPYC, Intel Xeon).", "r²SCAN+rVV10 relaxation, with the learned potential PET-MAD choosing the steps, 7 runs (220 to 242 atoms): 100 to 3,396 s each on 16 vCPUs (AMD EPYC, Intel Xeon).", "r²SCAN+rVV10 single point, with a search for lower electronic states, 5 runs (220 to 242 atoms): 1,139 to 6,086 s each on 16 vCPUs (AMD EPYC, Intel Xeon).", "r²SCAN+rVV10 search for a saddle in the DFT code, with the learned potential PET-MAD choosing the steps, 4 runs (257 atoms): 830 to 2,581 s each on 32 vCPUs (AMD EPYC, Intel Xeon).", "rev-vdW-DF2 single point, with a search for lower electronic states, 4 runs (220 to 242 atoms): 363 to 904 s each on 16 vCPUs (AMD EPYC, Intel Xeon).", "optB88-vdW single point, with a search for lower electronic states, 4 runs (220 to 242 atoms): 603 to 3,685 s each on 16 vCPUs (AMD EPYC, Intel Xeon).", "rev-vdW-DF2 single point of a molecule in the DFT code, with a search for lower electronic states (22 atoms): 23 s on 16 vCPUs (AMD EPYC).", "optB88-vdW single point of a molecule in the DFT code, with a search for lower electronic states (22 atoms): 21 s on 16 vCPUs (AMD EPYC).", "rev-vdW-DF2 single point, with a search for lower electronic states, 6 runs (242 to 257 atoms): 223 to 532 s each on 32 vCPUs (AMD EPYC).", "optB88-vdW single point, with a search for lower electronic states, 6 runs (242 to 257 atoms): 627 to 1,090 s each on 32 vCPUs (AMD EPYC, Intel Xeon).", "r²SCAN+rVV10 held relaxation, with the learned potential PET-MAD choosing the steps (242 atoms): 299 s on 16 vCPUs (AMD EPYC)."]}